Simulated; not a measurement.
{"property": "core-level binding energies and their shifts (XPS)", "surface": "α-cristobalite SiO₂(101) with 4.9 single silanols per nm²", "species": "Hnacnac (N,N'-dimethyl-2,4-pentanediimine (enamine)), after a reaction on the surface. It has become C7H15N2 (with H from the slab, with no bond to the surface). Within the slab 1 O–H bond opened.", "structure_from": "r²SCAN+rVV10 in our DFT code relaxed it, after a search with a learned potential. That search was for the whole adsorbate and met this product on the way, so other products may lie lower, and the barrier to it wasn't calculated. In that functional it lies at -1.27 eV from the clean slab and the free adsorbate.", "series": ["Core levels of the products of the adsorption of Hnacnac on the metals, nitrides and oxides that meet in selective deposition, changing the surface"], "slab": "The slab was cut from the bulk crystal, with two sheets of tetrahedra. Its lowest layers are held at the bulk's places, and their cut bonds are capped with H. Its top was annealed with the learned potential PET-MAD-S 1.6, and r²SCAN+rVV10 then chose among several forms. Here its cell has 64 O, 32 Si, 30 H, 7 C and 2 N in all, on 1.63 nm², which makes 0.61 of the added species per nm².", "definition": "A binding energy is the energy that takes one electron out of that atom's core shell, with the other electrons relaxed and the nuclei held, as in the main line of an X-ray photoelectron spectrum (XPS). It counts from the clean face's vacuum level, with the substrate's own lines held where they are on the clean face, as spectra are aligned in practice. A measured spectrum counts from the sample's Fermi level, and so lies several eV lower, so it's the distances between the lines here, the substrate's included, that compare with one. A shift is this line less the other, so that a positive one is a higher binding energy. Its initial-state part is the change in the depth of the shell's Kohn–Sham level without a hole, and its final-state part is the rest, which is negative where the hole is better screened. Satellites, multiplets and vibrations are left out.", "method": "Plane-wave PAW DFT in VASP 6.6.1, in r²SCAN, HSE06 and PBEsol, all on that one structure, with a cutoff of 450 eV, real-space projectors, Gaussian smearing of 0.05 eV, the Γ point, and the Coulomb kernel cut off across the vacuum. The PAW files are O, Si_GW, H, C and N_GW. Each energy is the difference of two self-consistent total energies, with and without the hole (ΔSCF). The hole is spherical and has no spin, and the rest of the core is frozen. The runs have no spin. The electron leaves the slab. Our own classical correction turns the thin slab, with a hole in every cell, into a thick solid with one hole. It treats the hole as a charge in a layered dielectric (after Komsa and Pasquarello, Phys. Rev. Lett. 110, 095505, 2013), whose permittivity is the slab's own answer to a field in r²SCAN. With a hole the bands' fillings are held, with few or no empty bands, so VASP's warnings of too few bands and of their order are expected. The energy is minimised until a step gains under 3 meV, or for at most 16 steps (twice, if those still gain over 30), in PBEsol from the ground state's orbitals, and then in each other functional from the last one's. That aims at the state which grows out of the ground state, though where the hole pulls an empty level down, electrons can drift into it. Charges are Bader's, from critic2, and count the hole's own. They're only a rough guide to a shift, since a hole makes its atom's basin swell, and the border between two atoms of one element moves easily. So a species' gain of Bader electrons overstates what the hole draws from the slab, most of all where its atom is bonded to the surface. A bond here is a distance within about 0.4 Å of the sum of two covalent radii.", "scale": "The calculation gives only differences, so each functional is made to match one measured line of each element, which no shift depends on: N 1s at 405.52 eV in NH3 gas (as given by Jana and Herbert, 2023); C 1s at 290.84 eV in CH4 gas (as given by Wang and Chong, 2025); O 1s at 539.9 eV in H2O gas (as given by Ozaki et al., 2016); Si 2p3/2 at 107.1 eV in SiH4 gas (our estimate from the 107.3 eV that Ozaki et al., 2016 give for Si 2p, which we take for the doublet's centre).", "known_errors": "Our lab check was on OH, water and small molecules on oxides, half of them on TiO₂. r²SCAN missed 14 measured shifts between two lines of one element in one sample by 0.30 eV on average, or 11% of their mean size (HSE06 by 0.31 eV and PBEsol by 0.29 eV), and by 1.1 at most, and had the right sign in 14 of the 14 of 0.2 eV or more. It missed 4 distances between lines of unlike elements by 0.34 eV on average, or 0.16% (HSE06 by 0.26 eV and PBEsol by 0.53 eV), and by 0.5 at most. That met our own marks. It had no case like this one, with such a species on this sort of substrate, so these values' errors may be larger. On the molecules by which we chose the PAW files, r²SCAN's shifts differed on average from those of all-electron PySCF, whose whole core relaxes, by 0.04 eV for N (1%; 8 molecules; 0.02 eV in the final-state part alone), 0.05 eV for C (1%; 10 molecules; 0.03 eV in the final-state part alone), 0.03 eV for O (2%; 8 molecules; 0.05 eV in the final-state part alone) and 0.18 eV for Si (7%; 6 molecules; 0.11 eV in the final-state part alone). In tests on a few insulators and semiconductors, a line moved by 0.03 eV on average and 0.16 at most with the holes twice as far apart, at the same coverage (21 holes, in PBEsol); by 0.03 eV on average and 0.10 at most with a thicker slab (9 holes, in PBEsol); by 0.01 eV on average and 0.08 at most with a finer k-mesh (15 holes, in PBEsol); by 0.03 eV on average and 0.13 at most with a cutoff of 600 eV and exact projectors (9 holes, in r²SCAN). Between our thin slabs of one compound, the distance of the substrate's own lines from each other varies by up to about 0.4 eV (0.7 in SrTiO₃). No shift of a surface species from a free molecule was checked against measurements, and such a one also has the error of the face's vacuum level. The lines are for this coverage, and include the field of the species in the other cells. In three PBEsol tests outside metals, a quarter of the coverage moved a line by 0.14 to 0.37 eV, or 14 to 27% of the species' change to the vacuum level. A line also depends on its structure: bonds 0.02 Å shorter moved one molecule's Hf 4f by 0.22 eV.", "substrate": {"about": "Its own lines are of a hole on one atom near the clean slab's middle, which is only 4 Å under its outermost atoms, moved by their initial-state shifts to the mean of that element's atoms there.", "binding_energy_eV": {"Si 2p3/2": {"r²SCAN": 108.64, "HSE06": 108.69, "PBEsol": 108.4}, "O 1s": {"r²SCAN": 537.97, "HSE06": 537.95, "PBEsol": 537.94}}, "electronic_permittivity_in_the_slab's_middle_in_r²SCAN": 2.2, "change_of_the_vacuum_level_from_the_clean_face's_in_r²SCAN_eV": -0.93}, "lines": [{"line": "N 1s", "atom": "N1", "which_is": "N in C7H15N2 (which has no bond to the surface), bonded to H and 2 C", "atoms_like_it_with_itself": 2, "bond_lengths_ang": {"H": [1.05], "C": [1.32, 1.45]}, "hydrogen_bonds": ["donated to O, 1.66 Å from the H"], "height_over_the_clean_face's_outermost_heavy_atom_ang": 1.4, "binding_energy_eV": {"r²SCAN": 405.17, "HSE06": 405.19, "PBEsol": 405.18}, "shifts": [{"from": "free Hnacnac's N bonded to H and 2 C", "eV": {"r²SCAN": 0.78, "HSE06": 0.8, "PBEsol": 0.72}, "initial-state_part_in_r²SCAN_eV": 1.64, "final-state_part_in_r²SCAN_eV": -0.86}], "in_r²SCAN": {"bader_charge_without_and_with_the_hole_e": [-1.35, -1.26], "species'_gain_of_bader_electrons_with_the_hole": 0.09, "range_of_the_like_atoms'_initial-state_shifts_from_this_one_eV": [0.0, 0.31], "correction_for_the_hole's_images_already_included_eV": 2.21}}, {"line": "C 1s", "atom": "C2", "which_is": "C in C7H15N2 (which has no bond to the surface), bonded to 3 H and N", "atoms_like_it_with_itself": 2, "bond_lengths_ang": {"H": [1.09, 1.09, 1.09], "N": [1.45]}, "height_over_the_clean_face's_outermost_heavy_atom_ang": 1.5, "binding_energy_eV": {"r²SCAN": 291.75, "HSE06": 291.78, "PBEsol": 291.66}, "shifts": [{"from": "free Hnacnac's C bonded to 3 H and N (the mean of 2 such atoms, at 291.11 eV in r²SCAN, which lie from 290.64 to 291.58)", "eV": {"HSE06": 0.65, "PBEsol": 0.55}, "initial-state_part_in_r²SCAN_eV": 1.25, "final-state_part_in_r²SCAN_eV": -0.62}], "in_r²SCAN": {"bader_charge_without_and_with_the_hole_e": [0.33, -0.76], "species'_gain_of_bader_electrons_with_the_hole": 0.07, "range_of_the_like_atoms'_initial-state_shifts_from_this_one_eV": [0.0, 0.12], "correction_for_the_hole's_images_already_included_eV": 2.21}}, {"line": "C 1s", "atom": "C3", "which_is": "C in C7H15N2 (which has no bond to the surface), bonded to N and 2 C", "atoms_like_it_with_itself": 2, "bond_lengths_ang": {"N": [1.33], "C": [1.39, 1.49]}, "height_over_the_clean_face's_outermost_heavy_atom_ang": 1.8, "binding_energy_eV": {"r²SCAN": 292.31, "HSE06": 292.51, "PBEsol": 292.22}, "shifts": [{"from": "free Hnacnac's C bonded to N and 2 C (the mean of 2 such atoms, at 290.89 eV in r²SCAN, which lie from 290.73 to 291.04)", "eV": {"r²SCAN": 1.42, "HSE06": 1.47, "PBEsol": 1.31}, "initial-state_part_in_r²SCAN_eV": 2.08, "final-state_part_in_r²SCAN_eV": -0.66}], "in_r²SCAN": {"bader_charge_without_and_with_the_hole_e": [0.45, -0.67], "species'_gain_of_bader_electrons_with_the_hole": 0.08, "correction_for_the_hole's_images_already_included_eV": 2.23}}, {"line": "C 1s", "atom": "C4", "which_is": "C in C7H15N2 (which has no bond to the surface), bonded to H and 2 C", "atoms_like_it_with_itself": 1, "bond_lengths_ang": {"H": [1.08], "C": [1.39, 1.41]}, "height_over_the_clean_face's_outermost_heavy_atom_ang": 1.7, "binding_energy_eV": {"r²SCAN": 290.12, "HSE06": 290.13, "PBEsol": 290.14}, "shifts": [{"from": "free Hnacnac's C bonded to H and 2 C", "eV": {"r²SCAN": 1.19, "HSE06": 1.21, "PBEsol": 1.1}, "initial-state_part_in_r²SCAN_eV": 1.79, "final-state_part_in_r²SCAN_eV": -0.6}], "in_r²SCAN": {"bader_charge_without_and_with_the_hole_e": [0.1, -1.27], "species'_gain_of_bader_electrons_with_the_hole": 0.07, "correction_for_the_hole's_images_already_included_eV": 2.23}}, {"line": "C 1s", "atom": "C5", "which_is": "C in C7H15N2 (which has no bond to the surface), bonded to 3 H and C", "atoms_like_it_with_itself": 2, "bond_lengths_ang": {"H": [1.08, 1.09, 1.09], "C": [1.49]}, "height_over_the_clean_face's_outermost_heavy_atom_ang": 2.1, "binding_energy_eV": {"r²SCAN": 291.17, "HSE06": 291.22, "PBEsol": 291.1}, "shifts": [{"from": "free Hnacnac's C bonded to 3 H and C (the mean of 2 such atoms, at 290.47 eV in r²SCAN, which lie from 290.25 to 290.70)", "eV": {"r²SCAN": 0.69, "HSE06": 0.71, "PBEsol": 0.62}, "initial-state_part_in_r²SCAN_eV": 1.26, "final-state_part_in_r²SCAN_eV": -0.57}], "in_r²SCAN": {"bader_charge_without_and_with_the_hole_e": [0.04, -1.12], "species'_gain_of_bader_electrons_with_the_hole": 0.06, "range_of_the_like_atoms'_initial-state_shifts_from_this_one_eV": [0.0, 0.11], "correction_for_the_hole's_images_already_included_eV": 2.26}}, {"line": "O 1s", "atom": "O6", "which_is": "surface O bonded to Si", "atoms_like_it_with_itself": 1, "bond_lengths_ang": {"Si": [1.58]}, "hydrogen_bonds": ["accepted from O, 2.06 Å from the H", "accepted from O, 2.06 Å from the H", "accepted from N, 1.66 Å from the H"], "height_over_the_clean_face's_outermost_heavy_atom_ang": -0.3, "binding_energy_eV": {"r²SCAN": 535.37, "HSE06": 535.3, "PBEsol": 535.51}, "shifts": [{"from": "the substrate's own line", "eV": {"r²SCAN": -2.61, "HSE06": -2.65, "PBEsol": -2.43}, "initial-state_part_in_r²SCAN_eV": -1.92, "final-state_part_in_r²SCAN_eV": -0.69}], "in_r²SCAN": {"bader_charge_without_and_with_the_hole_e": [-1.54, -0.86], "correction_for_the_hole's_images_already_included_eV": 2.03}}], "agreement_of_the_functionals": {"shifts_whose_sign_they_agree_on": 6, "shifts_whose_sign_they_disagree_on": 0, "their_mean_span": "0.12 eV, or 10% of the shifts' mean size"}, "clean_face's_top_atoms'_binding_energies_in_r²SCAN_eV": ["O bonded to H and Si, 0.3 Å deep: 538.52", "O bonded to 2 Si, 1.3 Å deep: 538.13", "O bonded to 2 Si, 1.9 Å deep: 538.04", "O bonded to 2 Si, 2.9 Å deep: 537.98"], "structure": {"about": "In Å, with z along the outward normal. The atoms with lines are numbered, and the rest of the species and the slab's nearest atoms follow.", "cell_ang": [[12.857, 0.0, 0.0], [-2.052, 12.692, 0.0], [0.0, 0.0, 22.0]], "atoms": ["N1 0.00 0.00 0.00", "C2 0.79 -1.21 0.11", "C3 -3.24 1.69 0.39", "C4 -1.88 1.37 0.29", "C5 -3.64 3.10 0.70", "O6 1.29 1.54 -1.76", "H 0.47 0.77 -0.54", "C -1.28 0.11 0.33", "C -1.97 -1.13 0.81", "N -4.23 0.82 0.23", "C -5.64 1.16 0.25", "H 0.30 -2.07 -0.35", "H 1.01 -1.45 1.15", "H 1.73 -1.04 -0.41", "H -2.84 -0.88 1.41", "H -2.30 -1.74 -0.04", "H -1.29 -1.73 1.41", "H -1.21 2.22 0.19", "H -4.21 3.12 1.63", "H -2.77 3.74 0.81", "H -4.28 3.51 -0.08", "H -4.03 -0.10 -0.14", "H -5.95 1.53 1.23", "H -5.89 1.91 -0.50", "H -6.21 0.25 0.03", "Si 1.02 0.77 -3.12", "O -4.43 -1.57 -1.37", "H 3.31 1.56 -1.33", "H 0.93 3.55 -1.52", "O 0.57 -3.02 -2.73", "O 1.54 1.68 -4.39", "O -2.46 4.53 -1.77", "O 1.78 -0.69 -3.22", "H -4.95 -2.38 -1.30", "O 6.02 3.23 -2.69", "O -0.54 0.32 -3.43", "H -1.52 4.51 -1.52", "O -3.07 0.12 -2.76", "Si -4.33 -0.88 -2.85", "O 4.29 1.56 -1.43", "H 4.54 -0.93 -1.58", "O 0.67 4.49 -1.50", "O 3.45 3.22 -3.26", "O -0.96 -4.77 -1.39", "Si 2.26 3.12 -4.35", "O -5.68 -0.05 -3.17", "O 8.52 3.48 -3.36", "Si 4.70 2.29 -2.83", "Si -0.66 -4.05 -2.83"]}, "run_times": ["the ground state of a slab in VASP, in PBEsol and then r²SCAN and then HSE06, with its answer to a field (135 atoms): 1,570 s on 16 vCPUs (AMD EPYC).", "a core hole of a slab in VASP, in PBEsol and then r²SCAN and then HSE06, 6 runs (135 atoms): 711 to 1,149 s each on 16 vCPUs (AMD EPYC, Intel Xeon)."]}